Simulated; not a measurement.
{"material": "monolayer PdSe₂ on Al(100)", "family": "contacts to monolayer semiconductors", "design": {"channel": "PdSe2", "contact": "Al", "face": "(100)"}, "system": "monolayer PdSe₂ on Al(100)", "channel": "PdSe₂", "contact": "Al", "contact_structure": "fcc", "contact_face": "(100)", "method": "One unstrained sheet on a slab of the contact, relaxed in r²SCAN+rVV10 by our DFT code, with 0.1 eV of Gaussian smearing, from a structure that the learned potential PET-MAD had chosen and relaxed. The free sheet's HSE06 band edges, with spin–orbit shifts from r²SCAN in VASP, are placed by the electrostatic potential at the sheet's innermost atoms. The values are the cells' weighted mean.", "check_against_measurements": {"summary": "Against published spectra of 18 monolayers on clean conductors (such as those of Bruix et al.), hole barriers were 0.20 eV off (root mean square, and 0.64 at worst), and the change from one channel to another 0.13 eV off, while three monolayer transistors' electron barriers (Xing et al. and Liu et al.) were 0.16 to 0.63 eV under the calculated ones. The change from one contact to another is much less sure: in those spectra it was 0.23 eV off, no better than predicting no change (0.20), and in devices, mostly of thicker flakes that were calculated as one sheet, it was 0.34 eV off against 0.42, a gain that rests on one laboratory's series, with only 5 of 14 large calculated changes measured at half their size or more. One more measured contact gave no result, as its relaxation didn't settle. A later comparison, with one spectrum each of MoSSe, WSSe, PtTe₂, phosphorene, arsenene and PbI₂ (such as that of Sakano et al.), was worse: their hole barriers were 0.38 eV off (0.73 for phosphorene), and a change of channel 0.41 eV, against 0.73 for predicting none. Beyond those, only the dichalcogenides of Mo and W, PtSe₂, InSe and GaSe were compared. The other properties, the metallic compounds and most of the other contacts weren't.", "properties": {"electron barrier": {"bar": "missed, with an error of 0.23 eV in a change of contact in spectra, against 0.20 for predicting no change, though it met the bar in devices and, over all the spectra, for a change of channel", "least_change_taken_as_resolved": "0.45 eV"}, "hole barrier": {"bar": "missed, with an error of 0.23 eV in a change of contact in spectra, against 0.20 for predicting no change, though it met the bar in devices and, over all the spectra, for a change of channel", "least_change_taken_as_resolved": "0.45 eV"}}, "failed": {"a barrier's change between two contacts, against spectra": "an error in a change of 0.23 eV, against a bar of 0.40 and 0.20 for predicting no change, though it beat that against devices"}}, "limits": "This is an ideal, clean and static contact to an undoped sheet, unlike a metal that is evaporated straight onto one. The free sheet's edges are moved rigidly, which leaves out the contact's screening of the gap and the mixing of their states. Barriers read from transistors can be far lower. Only pure Fe, Co and Ni have spin, and no charge density wave is looked for, though a contact's free top layer can relax into one. The sheet can shift one thin slab's work function by up to about 0.3 eV.", "caution": "Some of these results are doubtful; see the notes after them.", "definitions": "The electron barrier is the sheet's conduction edge less the Fermi level, and the hole barrier the Fermi level less its valence edge. The spacing is between the two facing planes of atoms. The work of separation parts the two without letting either relax.", "free_sheet": {"structure": "pentagonal", "lattice_A": [5.642, 5.847], "ionisation_energy_eV": 5.971, "electron_affinity_eV": 3.726}, "values": {"electron_barrier_eV": 1.175, "hole_barrier_eV": 1.07, "work_function_of_slab_underside_eV": 4.427, "vacuum_level_change_on_adding_sheet_eV": 0.939, "rigid_work_of_separation_J_per_m2": 3.219, "spacing_between_outer_planes_A": 1.784}, "cells": [{"contact_thickness": "5 planes", "contact_strains": [0.0365, 0.0001], "area_A2": 32.98, "weight": 0.5, "values": {"electron_barrier_eV": 1.163, "hole_barrier_eV": 1.082, "work_function_of_slab_underside_eV": 4.432, "vacuum_level_change_on_adding_sheet_eV": 0.926, "rigid_work_of_separation_J_per_m2": 3.232, "spacing_between_outer_planes_A": 1.783}, "largest_force_eV_per_A": 0.011, "structure_from_learned_potential": {"cell_A": [[5.642, 0.0, 0.0], [0.0, 5.847, 0.0], [0.0, 0.0, 26.047]], "symbols": ["Se", "Se", "Pd", "Pd", "Se", "Se", "Al", "Al", "Al", "Al", "Al", "Al", "Al", "Al", "Al", "Al", "Al", "Al", "Al", "Al", "Al", "Al", "Al", "Al", "Al", "Al"], "positions_A": [[5.546, 3.144, 19.047], [6.445, 5.299, 18.634], [7.34, 3.422, 17.293], [11.16, 7.15, 16.99], [8.486, 7.12, 16.99], [9.502, 4.351, 16.473], [2.737, 2.844, 14.882], [2.781, 0.015, 14.846], [-0.02, 2.935, 15.097], [0.007, 0.035, 14.89], [4.231, 4.385, 12.969], [4.231, 1.462, 12.969], [1.41, 4.385, 12.969], [1.41, 1.462, 12.969], [0.0, 0.0, 10.98], [0.0, 2.923, 10.98], [2.821, 0.0, 10.98], [2.821, 2.923, 10.98], [1.41, 1.462, 8.997], [1.41, 4.385, 8.997], [4.231, 1.462, 8.997], [4.231, 4.385, 8.997], [2.821, 2.923, 7.0], [2.821, 5.847, 7.0], [0.0, 2.923, 7.0], [0.0, 5.847, 7.0]]}, "structure_after_dft": {"cell_A": [[5.642, 0.0, 0.0], [0.0, 5.847, 0.0], [0.0, 0.0, 26.047]], "symbols": ["Se", "Se", "Pd", "Pd", "Se", "Se", "Al", "Al", "Al", "Al", "Al", "Al", "Al", "Al", "Al", "Al", "Al", "Al", "Al", "Al", "Al", "Al", "Al", "Al", "Al", "Al"], "positions_A": [[5.847, 3.048, 19.067], [6.543, 5.275, 18.614], [7.417, 3.448, 17.156], [11.237, 7.13, 16.965], [8.551, 7.128, 16.961], [9.68, 4.37, 16.44], [2.793, 2.859, 14.857], [2.774, -0.002, 14.871], [0.032, 2.898, 15.073], [0.011, 0.028, 14.871], [4.231, 4.385, 12.959], [4.231, 1.462, 12.959], [1.41, 4.385, 12.959], [1.41, 1.462, 12.959], [0.0, 0.0, 10.989], [0.0, 2.923, 10.989], [2.821, 0.0, 10.989], [2.821, 2.923, 10.989], [1.41, 1.462, 9.024], [1.41, 4.385, 9.024], [4.231, 1.462, 9.024], [4.231, 4.385, 9.024], [2.821, 2.923, 7.034], [2.821, 5.847, 7.034], [0.0, 2.923, 7.034], [0.0, 5.847, 7.034]]}}, {"contact_thickness": "6 planes", "contact_strains": [0.0365, 0.0001], "area_A2": 32.98, "weight": 0.5, "values": {"electron_barrier_eV": 1.186, "hole_barrier_eV": 1.059, "work_function_of_slab_underside_eV": 4.422, "vacuum_level_change_on_adding_sheet_eV": 0.952, "rigid_work_of_separation_J_per_m2": 3.205, "spacing_between_outer_planes_A": 1.785}, "largest_force_eV_per_A": 0.026, "structure_from_learned_potential": {"cell_A": [[5.642, 0.0, 0.0], [0.0, 5.847, 0.0], [0.0, 0.0, 28.006]], "symbols": ["Se", "Se", "Pd", "Pd", "Se", "Se", "Al", "Al", "Al", "Al", "Al", "Al", "Al", "Al", "Al", "Al", "Al", "Al", "Al", "Al", "Al", "Al", "Al", "Al", "Al", "Al", "Al", "Al", "Al", "Al"], "positions_A": [[5.564, 3.152, 21.006], [6.456, 5.308, 20.579], [7.349, 3.426, 19.243], [11.16, 7.16, 18.946], [8.495, 7.125, 18.941], [9.513, 4.356, 18.426], [2.747, 2.848, 16.833], [2.775, 0.013, 16.801], [-0.01, 2.941, 17.055], [0.005, 0.039, 16.847], [4.231, 4.385, 14.926], [4.231, 1.462, 14.926], [1.41, 4.385, 14.926], [1.41, 1.462, 14.926], [0.0, 0.0, 12.96], [0.0, 2.923, 12.96], [2.821, 0.0, 12.96], [2.821, 2.923, 12.96], [1.41, 1.462, 10.982], [1.41, 4.385, 10.982], [4.231, 1.462, 10.982], [4.231, 4.385, 10.982], [2.821, 2.923, 9.002], [2.821, 5.847, 9.002], [0.0, 2.923, 9.002], [0.0, 5.847, 9.002], [4.231, 4.385, 7.0], [4.231, 1.462, 7.0], [1.41, 4.385, 7.0], [1.41, 1.462, 7.0]]}, "structure_after_dft": {"cell_A": [[5.642, 0.0, 0.0], [0.0, 5.847, 0.0], [0.0, 0.0, 28.006]], "symbols": ["Se", "Se", "Pd", "Pd", "Se", "Se", "Al", "Al", "Al", "Al", "Al", "Al", "Al", "Al", "Al", "Al", "Al", "Al", "Al", "Al", "Al", "Al", "Al", "Al", "Al", "Al", "Al", "Al", "Al", "Al"], "positions_A": [[5.737, 3.077, 20.982], [6.502, 5.29, 20.594], [7.385, 3.471, 19.133], [11.237, 7.126, 18.91], [8.532, 7.156, 18.904], [9.622, 4.392, 18.406], [2.766, 2.876, 16.812], [2.76, 0.01, 16.817], [0.001, 2.912, 17.034], [-0.002, 0.033, 16.817], [4.231, 4.385, 14.907], [4.231, 1.462, 14.907], [1.41, 4.385, 14.907], [1.41, 1.462, 14.907], [0.0, 0.0, 12.942], [0.0, 2.923, 12.942], [2.821, 0.0, 12.942], [2.821, 2.923, 12.942], [1.41, 1.462, 11.009], [1.41, 4.385, 11.009], [4.231, 1.462, 11.009], [4.231, 4.385, 11.009], [2.821, 2.923, 9.028], [2.821, 5.847, 9.028], [0.0, 2.923, 9.028], [0.0, 5.847, 9.028], [4.231, 4.385, 7.039], [4.231, 1.462, 7.039], [1.41, 4.385, 7.039], [1.41, 1.462, 7.039]]}}], "notes_on_the_results": {"notes": ["in the first cell, the atoms of the sheet's lowest plane lie from 1.52 to 2.04 Å over the contact's top plane, and the barriers are means over places that differ by up to 0.00 eV", "a bond in the sheet has changed by over 10%, so the barriers only say where the free sheet's edges would lie"]}, "run_times": ["starting structure from the learned potential PET-MAD, 2 runs (26 to 30 atoms): 38 to 43 s each on 16 vCPUs (AMD EPYC).", "r²SCAN+rVV10 relaxation in our DFT code, 2 runs (26 to 30 atoms): 44 to 51 s each on 16 vCPUs (AMD EPYC).", "r²SCAN+rVV10 single point in our DFT code, 2 runs (26 to 30 atoms): 30 to 71 s each on 16 vCPUs (AMD EPYC, Intel Xeon).", "r²SCAN+rVV10 single points on the whole and its two parts in our DFT code, 2 runs (26 to 30 atoms): 34 to 38 s each on 16 vCPUs (AMD EPYC)."]}